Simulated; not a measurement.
{"formula": "PdAuZn2", "space_group": "P4/mmm", "property": "orbital make-up of the electronic states", "method": {"name": "r²SCAN, with Löwdin's projections of the states", "program": "our DFT code", "known_error": "In our tests on 61 crystals, our DFT code and VASP agreed within 0.05 eV on a centre and 1 point on a share nine times in ten, but another choice of orbitals often changes a share by 10 to 60% of itself, and typically moves a centre by 0.1 eV, or by 0.3 for an early metal's d and 0.7 for a metal's p."}, "notes": ["Our DFT code projects the states on free atoms' orbitals, made orthogonal by Löwdin's method, and our own script averages over energy, so counts and shares are approximate.", "A shell's centre is the mean energy of the middle 80% of its filled states, over all its element's atoms, and its marks are the means around their 10% and 90% points. Its count includes its share of the bonds, so a formally empty shell has one too.", "In our tests against measurement (in arXiv:1505.05245 and arXiv:2007.11150), r²SCAN put the d states of Zn and Cd 1.6 to 3.2 eV too high.", "Energies are from the Fermi level, and states are counted down to −12 eV, or −17 for Zn 3d. A shell may have gaps between its marks, so its centre is a mean and needn't be a level. Weight in a distant band can pull a mark far out, and the centre too.", "Densities of states are of both spins, and are converged to about 5%, except beside narrow peaks and in dips. Those at the Fermi level are averaged over about 0.1 eV, so beside a steep edge they take in its tail.", "These states are calculated without spin–orbit coupling, which would split Au 5d."], "caution": "Some of these results are doubtful; see the notes after them.", "structure": {"cell": {"a": 4.159, "c": 3.413}, "sites": [["Pd", "1a", 0, 0, 0], ["Au", "1c", 0.5, 0.5, 0], ["Zn", "2e", 0, 0.5, 0.5]], "relaxed_in": "r²SCAN", "starting_structure": "a calculated one from the Open Quantum Materials Database"}, "values": {"filled_shells": {"Pd 4d": {"electrons_per_atom": 9.6, "centre_eV": -3.25, "lower_mark_eV": -5.7, "upper_mark_eV": -2.1}, "Au 5d": {"electrons_per_atom": 9.8, "centre_eV": -5.3, "lower_mark_eV": -7.3, "upper_mark_eV": -3.3}, "Zn 3d": {"electrons_per_atom": 10.0, "centre_eV": -7.76, "lower_mark_eV": -8.2, "upper_mark_eV": -6.8}}, "states_at_the_fermi_level_per_eV_per_atom": 0.32, "mean_states_per_eV_per_atom_in_ranges_from_the_fermi_level": {"−1.5 to 0 eV": 0.26, "−0.3 to 0 eV": 0.34, "0 to 0.3 eV": 0.3, "0 to 1.5 eV": 0.26}, "shares_at_the_fermi_level_percent": {"Pd 4d": 19, "Au 5d": 7, "Zn 3d": 1, "the rest": 74}, "states_at_the_fermi_level_per_eV_per_atom_of_its_element": {"Pd 4d": 0.24, "Au 5d": 0.087, "Zn 3d": 0.006}}, "ground_state": {"method": "r²SCAN", "program": "our DFT code", "energy_above_hull_meV_per_atom": 6, "magnetic_order": "none"}, "notes_on_the_results": {"notes": ["Within 1.5 eV of the Fermi level the density of states, per eV and atom and averaged over about 0.1 eV, is highest (0.37) at −0.35 eV. Within 1.5 eV of the Fermi level it is lowest (0.16) at −0.95 eV.", "The rest of the states lies in shells that aren't named, such as most elements' outer s, or in no orbital, as between the atoms. At the Fermi level it is so large that the named shells are a poor description. Most metals' empty p shells aren't projected on, so their neighbours' counts and shares take in part of that weight."]}, "run_times": {"this_property": ["Our DFT code, r²SCAN single point with density of states (4 atoms, 810 k-points, 4,864-point k-mesh for the density of states): 23 s on 4 vCPUs (AMD EPYC)."]}}